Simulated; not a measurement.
{"what": "Modifying a surface, as before an etch: added Cl, on bare GaN(10-10)", "coverage": "6 Cl atoms in the cell, which is 6.1 per nm², or 1 for each (1×1) cell of the unreconstructed face", "series": "The coverage changes, through 2, 4, 6, 8 and 12 in the cell.", "method": "Plane-wave PAW DFT in our DFT code, with a smooth cutoff centred on 570 eV, a Γ-centred 2×2 mesh, a dipole correction, and Gaussian smearing of 0.02 eV, extrapolated to zero. Slabs and gases were relaxed in r²SCAN+rVV10. RPBE, rev-vdW-DF2 and HSE06 are single points on the r²SCAN+rVV10 structures and lattice, and of those only rev-vdW-DF2 has dispersion. The cell keeps the untreated lattice, so a modified layer can be strained. Energies have no zero-point, thermal or spin–orbit terms, and none is a barrier. Each slab's energy had a search for lower electronic states, spin-polarised ones included (a lighter one in HSE06). Each gas is the lowest of a few shapes, in each functional's own lowest spin, which needn't be the measured ground state.", "starting_surface": "Ga₄₈N₄₈, over 98.6 Å². The slab was cut from the bulk crystal, with 4 bilayers and a bare, relaxed back. The lowest 2 are held.", "search": "Basin hopping with short anneals, on the learned potentials PET-MAD-XS and PET-MAD-S (1.6), which have no spin, tried 9,635 structures, with the added atoms on the surface, in its bonds and beneath it. From the lowest, 400 more were tried on another learned potential. In at least one round the lowest there didn't count, as part of its layer had come off or stood too high. The lowest structures on like materials, at a lower coverage (repeated at other sites), at a neighbouring coverage (after a further search) and with other added elements were also tried here, first on a learned potential. The structure shown was missed by this coverage's own search, and found by a further search from a neighbouring coverage's lowest. The surface's own atoms could move, but none was added or lost. A structure didn't count if a molecule had come off, if two like added atoms had bonded, if one lay among the held atoms, or if it stood over 6 Å above the starting top. DFT calculated 22 of them and relaxed 16, with PET-MAD-S choosing the optimiser's steps. DFT ranked them without spin, apart from the few that had a search for lower states, and then tried 4 of the others again with spin. The lowest in this cell needn't be the real surface's form, nor one that it can reach.", "known_errors": "This surface's values haven't been checked against measurements. On elemental metals, r²SCAN+rVV10 overbound 14 measured adatoms by a mean 12% of their bonds (0.41 eV), and RPBE erred by 5%. Against nine measured enthalpies of reactions among main-group gases, the bare electronic energies were off by a mean 2% (0.16 eV) in r²SCAN+rVV10, 8% in RPBE, 5% in rev-vdW-DF2 and 2% in HSE06. Against four of tungsten's fluorides, which also lack spin–orbit coupling, r²SCAN+rVV10 overbound by a mean 7% (0.9 eV). Removal energies haven't been checked against measurements, and aren't etch rates. They can jump by several eV between coverages, with how well the hole heals. Of about 1,600 whose remaining atoms another calculation also reached, a fifth were over 10% lower with the rest in its lowest known form. RPBE's removal energies can be far below the others'. In one test each on Si, TiN and HfO₂, relaxing the slabs in RPBE at its own volume raised them by 1, 5 and 19% (up to 0.65 eV), which closed under a fifth of that difference. A second search, twice as hard and from another seed, ended over 0.05 eV a cell above or below the first in 3 of 78 plain overlayers, and in 33 of 76 rebuilt layers. Those 33 differed by a median 3% of the mean reaction energy (0.04 eV), and four by over 10%. On the same structures and one k-point, VASP differed from our DFT code by a mean 0.7% in both 173 reaction energies (0.01 eV) and 100 removal energies (0.03 eV). Lower structures can still have been missed. A rebuilt layer's shift of levels depends on the structure that its search ended in, which all the methods share. In 76 such layers a second search moved it by a mean 22% (0.24 eV) in r²SCAN+rVV10, and by up to 2 eV, with a change of sign. It moved 78 plain overlayers' shifts by a mean 4%, and seven of those by 0.05 to 0.5 eV.", "lowest_structure_in_r²SCAN+rVV10": "Back bonds broken in the cell: 6. Added atoms that lie beneath a neighbour: 0. Atoms other than H, N, O, S and halogens that lie over 1.2 Å from the starting places that they best match: 1 Ga (up to 1.2 Å). New bonds among the surface's own atoms: 1 Ga–Ga, 2 N–N and 2 Ga–N. DFT also reached a lower structure, which doesn't count, as N₂ had come off it. The lowest that doesn't count lies 0.24 eV a cell below this one (2% of the first reaction's size). Formed, and still on the surface: 1 N₃.", "reaction_energies_eV (negative is downhill)": [{"reaction": "1/2 Cl₂(g) → Cl(surface)", "mean_from_the_starting_surface": {"r²SCAN+rVV10": -1.81, "RPBE": -1.4, "rev-vdW-DF2": -1.65, "HSE06": -1.58}, "methods_on_its_sign": "they agree", "mean_from_4_to_6_in_the_cell": {"r²SCAN+rVV10": -2.22, "RPBE": -2.01, "rev-vdW-DF2": -2.07, "HSE06": -2.01}}, {"reaction": "Cl(g) → Cl(surface)", "mean_from_the_starting_surface": {"r²SCAN+rVV10": -3.12, "RPBE": -2.69, "rev-vdW-DF2": -3.07, "HSE06": -2.88}, "methods_on_its_sign": "they agree"}, {"reaction": "HCl(g) → Cl(surface) + 1/2 H₂(g)", "mean_from_the_starting_surface": {"r²SCAN+rVV10": -0.85, "RPBE": -0.49, "rev-vdW-DF2": -0.79, "HSE06": -0.6}, "methods_on_its_sign": "they agree"}], "taking_off_an_atom": {"about": "The energy to take one atom of the surface into the gas, alone or with ligands from within 5 Å. PET-MAD-S ranked up to 12 unlike atoms that have enough within that reach, mostly with only their own and the nearest others, and DFT relaxed what the easiest of those left behind. That had no further search, so each value is an upper bound on its reaction's energy in this cell. A lone atom was taken from a modified site. Bonds and moves are net changes, since a like atom can drop into the hole. Only these products were tried.", "from_this_surface": [{"leaves_as": "GaCl₃(g)", "its_unpaired_electrons_in_r²SCAN+rVV10": 0, "energy_eV": {"r²SCAN+rVV10": 4.53, "RPBE": 2.39, "rev-vdW-DF2": 4.0, "HSE06": 3.56}, "methods_on_the_sign": "they agree", "bonds_cut": {"Ga–N": 3, "Ga–Cl": 2}, "its_ligands": "It had 1 of its 3 ligands, and took 2 from other atoms.", "atoms_tried": 10, "largest_move_of_the_rest_Å": 2.28}]}, "the_modified_layer": {"about": "All in r²SCAN+rVV10, as means over each group. For the surface's own atoms, two numbers are the values before and after the modification. Bonds are judged by distance. A back bond joins two of the starting surface's atoms, other than H and terminal groups, and counts as broken once it's 25% longer, its N is within 1.2 Å of another, or another atom has gone into it. ICOHP (more negative for a stronger covalent bond, and not a bond energy) and the bond order ICOBI come from our DFT code's own, still provisional projection, and compare only between bonds of the same elements. Bader's charges are left out where their basins are in doubt. Löwdin's depend on the projection, and show only trends.", "added_atoms": [{"atoms": "5 Cl, bonded to 1 Ga", "height_over_those_Å": 1.99, "Bader_charge_e": -0.58, "Löwdin_charge_e": -0.22, "Cl–Ga": {"length_Å": 2.142, "ICOHP_eV": -7.29, "ICOBI": 0.92}}, {"atoms": "1 Cl, bonded to 2 Ga", "height_over_those_Å": 1.26, "Bader_charge_e": -0.59, "Löwdin_charge_e": -0.01, "Cl–Ga": {"length_Å": 2.313, "ICOHP_eV": -4.7, "ICOBI": 0.58}}], "lowest_and_highest_added_atom_over_the_starting_top_Å": [0.38, 2.27], "mean_distance_to_the_nearest_like_added_atom_Å": {"Cl": 3.42}, "the_surface's_atoms": [{"atoms": "7 Ga, bonded to 1 Cl of the added atoms", "rise_Å": 0.28, "Bader_charge_e": [1.59, 1.59], "change_of_Löwdin_charge_e": -0.13, "back_bonds_an_atom": {"before": 3.3, "kept": 2.6, "broken": 0.7, "new": {"Ga": 0.1, "N": 0.3}}, "kept_back_bonds": {"to": "N", "length_Å": [1.901, 1.968], "ICOHP_eV": [-6.18, -5.31], "ICOBI": [0.76, 0.643]}}], "broken_back_bonds_in_the_cell": 6}, "levels_eV": {"about": "The edges are the highest filled and lowest empty levels on the mesh, from the vacuum over the top face. The whole slab's are often states of its untreated back, so the upper half's take only levels with a third or more of their weight above about the starting slab's middle, and can jump by 1 eV or more as a level crosses that share. They are a thin slab's, which may be surface states, and aren't the bulk's ionisation energy or electron affinity.", "edges": {"r²SCAN+rVV10": {"before": {"whole_slab": [-5.87, -3.91], "upper_half": [-5.87, -3.91]}, "after": {"whole_slab": [-7.6, -5.48], "upper_half": [-7.6, -4.45]}}, "HSE06": {"before": {"whole_slab": [-6.27, -3.46], "upper_half": [-6.27, -3.46]}, "after": {"whole_slab": [-7.98, -5.18], "upper_half": [-7.98, -4.12]}}}, "rise_of_the_vacuum_level_over_the_held_atoms'_potential": {"r²SCAN+rVV10": 1.81, "RPBE": 1.84, "rev-vdW-DF2": 1.67, "HSE06": 1.95}}, "other_structures": {"others_that_r²SCAN+rVV10_relaxed_to_within_0.01_to_0.2_eV_a_cell": 0, "some_with_other_sites_or_bonds (which needn't be the next lowest)": [{"r²SCAN+rVV10_energy_above_this_one_eV_a_cell": 1.09, "added_atoms": "4 Cl bonded to 2 Ga; 2 Cl bonded to 1 Ga. Broken bonds of the surface's own: 6. New ones: 4."}, {"r²SCAN+rVV10_energy_above_this_one_eV_a_cell": 1.26, "added_atoms": "3 Cl bonded to 1 Ga; 3 Cl bonded to 1 N. Broken bonds of the surface's own: 0."}, {"r²SCAN+rVV10_energy_above_this_one_eV_a_cell": 1.43, "added_atoms": "4 Cl bonded to 1 Ga; 1 Cl bonded to 1 N; 1 Cl bonded to 2 Ga. Broken bonds of the surface's own: 4. New ones: 4."}]}, "structure": {"about": "Relaxed in r²SCAN+rVV10, in Cartesian Å, and without its 48 deepest atoms.", "cell": [[10.845, 0.0, 0.0], [-4.937, 9.095, 0.0], [0.0, 0.0, 29.0]], "added": ["Cl 2.68 3.74 13.40", "Cl 0.81 8.99 13.35", "Cl -2.02 7.03 13.34", "Cl 9.02 1.34 13.20", "Cl 5.49 6.14 13.18", "Cl 2.17 6.40 11.51"], "others": ["N 1.34 0.80 13.47", "N 1.44 0.49 12.40", "Ga 3.37 3.71 11.38", "Ga 6.15 5.27 11.35", "Ga 5.35 0.19 11.27", "Ga 8.12 1.78 11.27", "Ga -2.22 7.35 11.25", "N 1.55 0.10 11.20", "N 7.17 3.45 11.06", "N -0.74 4.78 11.06", "N 4.34 1.84 11.01", "Ga 0.10 3.18 10.92", "N 7.08 0.38 10.31", "N -0.62 7.87 10.29", "N 4.66 4.64 10.29", "Ga 3.37 7.92 10.26", "N -3.38 6.24 10.26", "Ga 0.25 6.12 10.24", "Ga 5.54 9.02 10.24", "N 1.86 3.13 10.24", "N 9.85 1.79 10.23", "Ga -2.38 4.53 10.17", "Ga 2.76 1.43 10.09", "Ga 5.62 2.92 10.08", "Ga 4.33 5.33 8.51", "N 3.41 7.06 8.46", "Ga 7.12 6.83 8.44", "N -4.64 8.56 8.43", "N 0.65 5.54 8.42", "Ga 1.57 3.82 8.41", "Ga 6.83 0.76 8.40", "Ga -0.90 8.32 8.40", "Ga 9.60 2.28 8.36", "N -2.16 3.99 8.32", "N 3.07 0.91 8.31", "N 5.90 2.45 8.26", "N 6.01 5.53 7.51", "Ga 1.74 6.85 7.51", "N 3.26 4.02 7.50", "N -2.02 7.02 7.50", "N 0.79 8.54 7.49", "Ga 4.52 8.33 7.49", "Ga -1.06 5.32 7.48", "N 0.47 2.50 7.48", "Ga 1.35 0.76 7.47", "N 8.53 0.94 7.47", "Ga 6.97 3.83 7.47", "Ga 4.16 2.29 7.46"]}, "second_search": {"method": "A random sample of series was searched again, twice as hard and from another seed, with the same DFT.", "lowest_structure_in_r²SCAN+rVV10": "Back bonds broken in the cell: 6. Added atoms that lie beneath a neighbour: 0. Atoms other than H, N, O, S and halogens that lie over 1.2 Å from the starting places that they best match: 1 Ga (up to 3.9 Å; 1 lifted by over 1.5 Å, and at most 1.7). New bonds among the surface's own atoms: 2 N–N and 2 Ga–N. DFT also reached a lower structure, which doesn't count, as N₂ had come off it. The lowest that doesn't count lies 0.12 eV a cell below this one (1% of the first reaction's size).", "mean_energy_of 1/2 Cl₂(g) → Cl(surface), eV": {"r²SCAN+rVV10": -1.63, "RPBE": -1.18, "rev-vdW-DF2": -1.48}, "rise_of_the_vacuum_level_eV": {"r²SCAN+rVV10": 1.23, "RPBE": 1.26, "rev-vdW-DF2": 1.12}}, "beyond_DFT": {"method": "The RPA is exact exchange and the random-phase approximation's correlation on PBEsol's orbitals, in our DFT code, as single points without spin on the r²SCAN+rVV10 structures, and rSE adds renormalised single excitations. The slabs have one shifted k-point, or 2×2 where that needed a large correction, and 10 Å or more of vacuum, and the response a cutoff of 200 eV, with our DFT code's own corrections for the mesh and that cutoff. A 2×2 mesh moved three such energies by at most 2%, and six with large corrections by 1 to 22% (about 0.02 eV at most). 400 eV moved three on Si(100) by about 1%. These values haven't been checked against measurements.", "k_mesh": "1×1", "reaction": "1/2 Cl₂(g) → Cl(surface)", "mean_from_the_starting_surface_eV": {"RPA": -1.6, "RPA+rSE": -1.61}}, "run_times": ["r²SCAN+rVV10 relaxation of the starting surface in our DFT code, with other functionals' single points (96 atoms): 776 s on 16 vCPUs (AMD EPYC).", "r²SCAN+rVV10 relaxations of a gas in our DFT code, with other functionals' single points, 5 runs (1 to 4 atoms): 29 to 291 s each on 8 vCPUs (AMD EPYC).", "relaxations with the treatment undone, on the learned potential PET-MAD-S (1.6): 13 s on 16 vCPUs (Intel Xeon 6975P-C).", "HSE06 single points in our DFT code, from r²SCAN+rVV10's states, 2 runs (96 to 102 atoms): 29 to 55 s each on one H100.", "basin hopping on the learned potentials PET-MAD-XS and PET-MAD-S (1.6), 7 runs (102 atoms): 1,210 to 3,110 s each on 16 vCPUs (AMD EPYC, Intel Xeon).", "random changes to structures, with no calculation, 3 runs: 6 to 10 s each on 4 vCPUs (AMD EPYC, Intel Xeon).", "relaxations with a learned potential, and not DFT, 10 runs (102 atoms): 1 to 45 s each on one shared H100.", "r²SCAN+rVV10 relaxations of a coverage's candidates in our DFT code, with other functionals' single points, 5 runs (102 atoms): 594 to 4,411 s each on 16 vCPUs (AMD EPYC, Intel Xeon, Intel Xeon 6975P-C).", "r²SCAN+rVV10 relaxations of the surfaces that products leave behind, in our DFT code, with other functionals' single points (98 atoms): 664 s on 16 vCPUs (Intel Xeon 6975P-C).", "the RPA on PBEsol's orbitals, in our DFT code, 3 runs (2 to 102 atoms): 15 to 45 s each on one H100."]}